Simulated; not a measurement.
{"formula": "HgNp(SO4)2", "space_group": "P-3m1", "property": "relaxed structure and formation energy", "method": {"name": "r²SCAN+rVV10", "program": "dft", "known_error": "On compounds of Pa to Cm in our tests, with or without rVV10, it missed over 50 measured formation enthalpies by 0.07 to 0.08 eV per atom and 147 volumes by 2.2% on average."}, "notes": ["The values with spin–orbit coupling rest on a further run, with no atom moved and the spins started along c. All the others leave it out. With Pa to Cm we haven't tested the coupling's effect on the formation energy against measurement, and it can differ much between functionals and between programs.", "The hull is built from a list of measured and predicted phases of these elements, in the same method. Most of those were relaxed by a learned potential and then loosely by DFT, which in a few left the potential's cell as it was.", "In our tests the cohesive energies of Th to Cm missed by up to 1 eV per atom.", "A label such as O1 counts that element's sites, in the structure's order.", "Our list of phases has no other structure of this formula, so none was compared.", "A partly filled 5f shell has several states in r²SCAN, and a calculation can end in one that is up to 0.1 eV per atom above the lowest, with another gap and another ranking of the magnetic orders.", "The moments on neptunium are the spins alone, without the orbital moment, which opposes the spin and is usually as large or larger. The real moments on neptunium, and their order, may be quite different, or they may vanish.", "Neptunium has no stable isotope, so this crystal is radioactive.", "Its gap is called direct or indirect in the zone of the magnetic cell, which is twice as large as the crystal's primitive cell and folds its bands. r²SCAN puts the filled 5f levels of neptunium too high and the empty ones too low, so the real gap may be much wider than r²SCAN's, as it was by 1.5 to 2 eV in our tests of three dioxides.", "r²SCAN+rVV10 can choose the wrong magnetic order, or give one to a crystal that really has none."], "caution": "Some of these results are doubtful; see the notes after them.", "values": {"formation_energy_eV_per_atom": -1.783, "energy_above_hull_meV_per_atom": 60, "cohesive_energy_eV_per_atom": 4.67, "band_gap_eV": 0.73, "gap_is_direct": false, "least_direct_gap_eV": 0.78, "density_g_per_cm3": 5.09, "volume_Å3_per_atom": 17.11, "magnetic_order": "antiferromagnetic", "kind_of_order_is_decided_in_this_method": true, "net_moment_μB_per_formula_unit": 0.0, "formation_energy_with_spin_orbit_eV_per_atom": -1.775, "band_gap_with_spin_orbit_eV": 0.73, "dimensions_of_bonding": 3, "is_polar": false, "nearest_neighbours_Å": {"S–O": 1.42, "Np–O": 2.24, "Hg–O": 3.14}, "neighbours": {"Hg": "12 O (6 at 3.14 and 6 at 3.36 Å)", "Np": "6 O at 2.24 Å [NpO₆ octahedron, angles 82 to 98°]", "S": "4 O (1 at 1.42 and 3 at 1.50 Å)", "O1": "1 S at 1.42 Å and 3 Hg at 3.36 Å", "O2": "1 S at 1.50 Å, 1 Np at 2.24 Å and 1 Hg at 3.14 Å"}, "shortest_distances_of_other_pairs_Å": {"Hg–Np": 3.58}, "lowest_mixture_of_other_formulas": [{"formula": "NpO(SO4)", "space_group": "C2/c", "share_of_atoms": 0.583, "formation_energy_eV_per_atom": -2.378, "structure_is_by_analogy": true}, {"formula": "HgSO4", "space_group": "Pmn2_1", "share_of_atoms": 0.375, "formation_energy_eV_per_atom": -1.189, "structure_is_from": "the Materials Project"}, {"formula": "HgS", "space_group": "P3_221", "share_of_atoms": 0.042, "formation_energy_eV_per_atom": -0.242, "structure_is_from": "the Materials Project"}], "energy_above_that_mixture_meV_per_atom": 60}, "structure": {"cell": {"a": 5.755, "c": 7.158}, "sites": [["Hg", "1a", 0, 0, 0], ["Np", "1b", 0, 0, 0.5], ["S", "2d", "1/3", "2/3", 0.2643], ["O", "2d", "1/3", "2/3", 0.0655], ["O", "6i", 0.195, 0.805, 0.3453]], "relaxed_in": "r²SCAN+rVV10", "before_relaxation": {"source": "a calculated one from the Alexandria database", "space_group": "P-3m1", "cell": {"a": 5.692, "c": 8.613}, "sites": [["Hg", "1a", 0, 0, 0], ["Np", "1b", 0, 0, 0.5], ["S", "2d", "1/3", "2/3", 0.2938], ["O", "2d", "1/3", "2/3", 0.1282], ["O", "6i", 0.1916, 0.8084, 0.3611]]}}, "notes_on_the_results": {"notes": ["DFT reaches this structure both by itself and after a learned potential has taken the relaxation's first steps. No distortion of lower symmetry was looked for, except any that an order of spins or orbitals brings, so the crystal may be unstable against one.", "The crystal's relaxation moved far from the starting structure.", "Through its 12 O, Hg shares faces with 2 Np, and edges with 6 Hg and 6 S. Through its 6 O, Np shares faces with 2 Hg, and corners with 6 S. Through its 4 O, S shares edges with 3 Hg, and corners with 3 Np.", "The crystal's strongest bonds, judged by their lengths, formed layers before its relaxation, and now form a three-dimensional network. A bond that joins them, Hg–O, has shortened from 3.64 to 3.14 Å.", "The formation energy is relative to solid Hg, α-Np, orthorhombic S₈ and O₂ molecules.", "Spin–orbit coupling changes the gap by at most a third, and on average narrows the direct gaps by under a third of the least one, so the bands are taken not to be inverted by it."]}, "run_times": {"relaxation_and_ground_state": ["The learned potential PET-OMat, first guess at the structure, which DFT may not use (12 atoms): 13 s on 4 vCPUs (AMD EPYC).", "r²SCAN+rVV10 single point, 10 runs (12 atoms): from 22 s (100 k-points, light settings) to 4.5 min (144 k-points, spin-polarised, light settings) on 4 vCPUs (Intel Xeon), summing to 21 min.", "r²SCAN+rVV10 single point, 9 runs (spin-polarised): from 17 s (24 atoms, 50 k-points, light settings) to 8.1 min (24 atoms, 72 k-points, light settings) on 16 vCPUs, summing to 31 min.", "r²SCAN+rVV10 relaxation, 9 runs (spin-polarised): from 34 s (12 atoms, 100 k-points, 2 steps) to 22 min (24 atoms, 45 k-points, 19 steps) on 16 vCPUs (Intel Xeon), summing to 49 min.", "r²SCAN+rVV10 single point, with its SCF unconverged (24 atoms, 72 k-points, spin-polarised, light settings): 4.5 min on 16 vCPUs (Intel Xeon).", "r²SCAN+rVV10 single point with band energies, 3 runs (24 atoms, spin-polarised): from 83 s (36 k-points, bands at 15 k-points) to 2.1 min (96 k-points, bands at 119 k-points) on 16 vCPUs (Intel Xeon), summing to 5.3 min.", "r²SCAN+rVV10+SOC single point with band energies, 2 runs (24 atoms, 36 k-points): 17 min (bands at 15 k-points) and 22 min (with a search for the band edges over many further k-points) on 16 vCPUs.", "Together these used 36 vCPU-hours."]}}